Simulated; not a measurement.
{"molecule": "CoF3", "what": "The cross section and rate for the ionisation of cobalt trifluoride by electrons, with its polarisability, in the gas", "formula": "CoF3", "about": "Each species is calculated as one molecule in vacuum, in its lowest form found. Molecules are chosen to fill series, and some have never been made.", "series": ["The ions of MF3, in the gas", "The ions of CoF2X, in the gas", "The ions of CoX3, in the gas", "The ions of CoH₃₋ₙFₙ, in the gas", "The ions of CoFₙ, in the gas", "The ions of CoF₃₋ₙClₙ, in the gas"], "method": {"structure": "The lowest form found of the neutral, a quintet, from starts that the learned potential OrbMol-v2 proposed. It was relaxed in ωB97X-D3(BJ), in PySCF.", "cross_section": "The binary-encounter-Bethe (BEB) model of Kim and Rudd (Phys. Rev. A 50, 3954), a formula with no fitted constant, on the binding and kinetic energies of Hartree–Fock orbitals from PySCF 2.15.1. Those are in def2-TZVP. The level with the largest share (50%) of the orbital that ωB97X-D3(BJ)'s ion lacks is moved to ωB97M-V's vertical ionisation energy, as is any that lies above that, and the others keep Hartree–Fock's energies, which are often too deep. The rates depend strongly on those levels, so they're rougher than the peak. It's the total over all the ions that a collision gives, but leaves out excitation followed by autoionisation. Orbitals of like energies are listed together. Atoms beyond Ne have that basis uncontracted, and SBKJC core potentials, after Huo and Kim (Chem. Phys. Lett. 319, 576). Ionisation from those cores is left out.", "on_G₀W₀'s_levels": "The same sum, on ωB97X-D3(BJ)'s orbitals in that basis, with their binding energies from PySCF's G₀W₀ (density-fitted, by analytic continuation), and with no level moved. Each estimates a band of the photoelectron spectrum, without spin–orbit coupling, though beyond about 20 eV a real band often breaks up into satellites. Levels that DFT puts deeper than 40 eV only keep DFT's energies, and are marked so. A level's make-up is Löwdin's, in the free atoms' orbitals. Each spin has levels of its own, which only roughly stand for the ion's multiplets.", "dipole_and_polarisability": "ωB97M-V without its VV10 term, in PySCF, with all electrons in x2c-TZVPPall and diffuse functions. The polarisability is the electronic part alone, from the dipole in small static fields."}, "checks_against_measurements": ["On 1 measured peak cross section of a transition metal's compound, BEB on Hartree–Fock's levels is off by 0.30 Å² (2.0%), but that is too few to judge. BEB on G₀W₀'s levels is off by 9.7%.", "The rates, and the cross sections away from the peak, aren't checked.", "On 23 measured first photoelectron bands of transition metals' compounds (mostly closed shells), G₀W₀ is off by a mean of 0.25 eV (2.6%) and at most 0.7 eV, which passes the limit of 5% that was set beforehand. Their deeper levels aren't checked.", "On 16 measured polarisabilities (of hydrides, halides, three metallocenes and OsO4), ωB97M-V is off by a mean of 0.31 Å³ (3.6%), which passes the limit of 6% that was set beforehand, as do its trends. It had no case like this one, so this counts as unchecked."], "doubts": ["Some of these results are doubtful; see the notes after them."], "vertical_ionisation_energy_eV": {"ωB97M-V": 13.43, "PBE0-D3(BJ)": 13.14, "r²SCAN-D4": 12.45, "B2GP-PLYP-D3(BJ)": 13.54, "CCSD(T)": 13.5}, "Hartree–Fock_orbitals_[binding_eV,kinetic_eV,electrons]": [[16.7, 83.9, 1], [17.2, 107.7, 2], [17.5, 79.0, 5], [17.7, 90.2, 3], [18.0, 103.4, 1, "moved to the ionisation energy"], [18.5, 86.0, 3], [18.7, 82.1, 2], [19.4, 88.2, 1], [22.4, 192.1, 1], [26.4, 226.0, 1], [28.0, 236.1, 2], [28.7, 229.8, 2], [42.3, 104.9, 3], [43.1, 106.6, 3], [82.6, 114.6, 2], [84.2, 114.8, 1], [95.4, 118.1, 1], [97.3, 119.1, 2], [127.7, 60.6, 1], [139.2, 62.0, 1], [715.4, 1013.4, 6]], "BEB_cross_section_Å²": {"15 eV": 0.0233, "20 eV": 0.425, "30 eV": 1.99, "50 eV": 3.88, "70 eV": 4.78, "100 eV": 5.29, "200 eV": 5.14, "500 eV": 3.6, "1000 eV": 2.36}, "its_peak": {"eV": 130, "Å²": 5.39}, "BEB_rate_coefficient_for_Maxwellian_electrons_m³_per_s": {"kT = 2 eV": {"value": 7.3e-18, "with_the_methods'_highest_and_lowest_ionisation_energies": [7.2e-18, 9.8e-18]}, "kT = 3 eV": {"value": 1.5e-16, "with_the_methods'_highest_and_lowest_ionisation_energies": [1.5e-16, 1.7e-16]}, "kT = 5 eV": {"value": 2e-15, "with_the_methods'_highest_and_lowest_ionisation_energies": [2e-15, 2.1e-15]}, "kT = 10 eV": {"value": 1.9e-14, "with_the_methods'_highest_and_lowest_ionisation_energies": [1.9e-14, 1.9e-14]}}, "on_G₀W₀'s_levels": {"G₀W₀_levels_[binding_eV,kinetic_eV,electrons,make-up]": [[13.8, 163.0, 1, "60% Co 3d, 28% F 2p"], [14.1, 145.2, 2, "78% F 2p, 21% Co 3d"], [14.6, 86.8, 1, "100% F 2p"], [15.1, 78.9, 1, "98% F 2p"], [15.1, 115.2, 2, "89% F 2p"], [15.4, 89.5, 3, "91% F 2p"], [15.5, 80.5, 2, "97% F 2p"], [16.0, 142.8, 1, "50% F 2p, 40% Co 3d"], [16.3, 83.5, 3, "98% F 2p"], [16.6, 105.8, 2, "73% F 2p, 25% Co 3d"], [17.1, 126.5, 1, "59% F 2p, 35% Co 3d"], [18.6, 163.1, 1, "57% Co 3d, 39% F 2p"], [18.9, 209.2, 2, "89% Co 3d"], [19.6, 188.7, 2, "74% Co 3d, 22% F 2p"], [36.2, 107.0, 3, "94% F 2s"], [37.1, 108.4, 3, "94% F 2s"], [72.3, 114.1, 3, "99% Co 3p", "DFT's"], [77.7, 116.5, 3, "99% Co 3p", "DFT's"], [110.7, 60.1, 1, "99% Co 3s", "DFT's"], [115.7, 61.0, 1, "99% Co 3s", "DFT's"], [674.2, 1012.9, 6, "100% F 1s", "DFT's"]], "BEB_cross_section_Å²": {"15 eV": 0.0342, "20 eV": 0.985, "30 eV": 2.94, "50 eV": 5.1, "70 eV": 6.08, "100 eV": 6.63, "200 eV": 6.35, "500 eV": 4.42, "1000 eV": 2.89}, "its_peak": {"eV": 125, "Å²": 6.72}, "BEB_rate_coefficient_for_Maxwellian_electrons_m³_per_s": {"kT = 2 eV": 1.9e-17, "kT = 3 eV": 3.1e-16, "kT = 5 eV": 3.6e-15, "kT = 10 eV": 2.8e-14}, "agreement": "Its first level, at 13.81 eV, is 3% above ωB97M-V's vertical ionisation energy. Its peak is 24% above that on Hartree–Fock's levels, and its rate at kT = 3 eV is 113% above theirs."}, "in_ωB97M-V": {"dipole_moment_D": 0.01, "mean_polarisability_Å³": 4.49}, "atoms_in_ωB97X-D3(BJ)_Å": "Co 0.000 0.000 0.000; F 0.344 1.028 -1.338; F 1.213 -0.315 1.180; F -1.558 -0.715 0.161", "notes_on_the_results": {"doubts": ["CCSD(T) is unsure, since its triples move it by 0.61 eV for the vertical ionisation energy."]}, "run_times": ["ωB97X-D3(BJ) relaxations of a neutral species, with its vibrations, and its single points in four functionals and with spin–orbit coupling, and its ions at that structure, its Hartree–Fock orbitals and its dipole in small fields, in PySCF (4 atoms): 250 s on 4 vCPUs (AMD EPYC).", "ωB97X-D3(BJ) single points of a neutral and its cation, with the neutral's Hartree–Fock orbitals and G0W0 levels, in PySCF (4 atoms): 50 s on 4 vCPUs (AMD EPYC)."]}